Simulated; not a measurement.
{"formula": "VMn2CoIr2Ga2", "space_group": "P-4m2", "property": "optical response and colour of a metal", "method": {"name": "r²SCAN", "program": "dft", "known_error": "In our tests on 21 metals, its reflectance near 633 nm missed the measured one by 4 percentage points in the median, but by 19 to 28 in copper, TiN and AuAl₂, and in an earlier test by 38 in VN."}, "notes": ["The spectrum is that of independent particles, without local fields or spin–orbit coupling. The free electrons' damping isn't calculated, but taken as 0.1 eV. The transitions between bands are smeared by 0.1 eV, and their lifetimes, which would smooth peaks and dips, are left out.", "A reflectance is a flat surface's at normal incidence, and the colour is that of its mirror reflection in daylight. They and ε are means over polarisations. The film is free-standing and has that mean ε, and the sunlight is AM1.5G. The sphere is far smaller than the wavelength, and a value for a range is a mean over photon energy. The dip is the lowest clear local minimum from 390 to 750 nm, and its place is only rough.", "These are the figures of the magnetic order that is given, and can change much with that order. The plasma energy and colour can be far off if the moments are false.", "The lowest plasmon is taken as the first energy at which ε₁ rises through zero with an ε₂ under 2, or under 5 if that zero is sharp. The strongest peak of energy loss can lie far higher. Over 8 eV ε₁ often grazes zero, so the plasmon can be many eV wide, and another zero could have counted. Its energy hasn't been tested against measurement.", "The remaining notes are on the crystal's structure and ground state.", "r²SCAN can give a metal moments that are too large, or that the real one lacks, and can choose the wrong order."], "structure": {"cell": {"a": 4.217, "c": 6.021}, "sites": [["V", "1a", 0, 0, 0], ["Mn", "2g", 0, 0.5, 0.2522], ["Co", "1c", 0.5, 0.5, 0.5], ["Ir", "1b", 0.5, 0.5, 0], ["Ir", "1d", 0, 0, 0.5], ["Ga", "2g", 0, 0.5, 0.734]], "relaxed_in": "r²SCAN", "starting_structure": "a calculated one from the Open Quantum Materials Database"}, "values": {"unscreened_plasma_energy_of_free_electrons_eV": 3.47, "least_unscreened_plasma_energy_over_polarisations_eV": 3.05, "polarisation_of_plasmon_and_onset": "across c", "lowest_plasmon_eV": 19.57, "interband_onset_eV": null, "reflectance_percent": {"450 nm": 53, "550 nm": 48, "633 nm": 48, "650 nm": 48}, "permittivity_at_633_nm": {"ε1": 9.9, "ε2": 19}, "dip_in_reflectance": {"wavelength_nm": 720, "reflectance_percent": 47}, "interband_ε2": {"0.5 eV": 48, "0.75 eV": 38, "1 eV": 23, "1.25 eV": 21, "1.5 eV": 19, "2 eV": 19, "3 eV": 21, "5 eV": 9.8}, "colour_CIELAB": {"L*": 75, "a*": 1, "b*": -4, "C*": 4}, "sunlight_absorbed_by_an_opaque_piece_percent": 48, "daylight_through_a_10_nm_film_percent": 22, "width_of_hyperbolic_range_eV": 0.0, "absorption_of_a_small_sphere_in_water_um2_per_um3": {"400 to 700 nm": 9.7, "700 to 1350 nm": 5.5}, "mean_interband_ε2_from_800_to_2500_nm": 28}, "ground_state": {"method": "r²SCAN", "program": "dft", "energy_above_hull_meV_per_atom": 0, "magnetic_order": "ferrimagnetic"}, "notes_on_the_results": {"notes": ["The free electrons' plasma energy is 3.47 eV (3.7 across c and 3.1 along c). The plasmon is given for light polarised across c, where the crystal conducts best. That polarisation's ε₁ first rises through zero at 1.04 eV, but with an ε₂ of 24 that is too damped to count as a plasmon. The lowest zero that is sharp, or has little loss, is the plasmon at 19.57 eV.", "Up to 8 eV, the mean ε₂ of the transitions between bands has a local peak of 23 at 2.8 eV. For light polarised across c, the ε₂ of the transitions between bands is already over 1 at 0.3 eV, the lowest energy that is looked at, so no onset is given. A clear window, in which it stays under 1 just above the plasmon, is looked for only where the plasmon lies under 5 eV.", "The absorption of a small sphere of it in water has no strong, clear peak between 0.5 and 5 eV, but rises to 54 μm² per μm³ by 5 eV. The sphere's plasmon needs ε₁ near −3.5 and a small ε₂.", "From 0.56 eV to 1.04 eV, ε₁ is negative for one polarisation and positive for another, and that is the widest of several such stretches. But to count as hyperbolic it has to be larger in size than ε₂ in both, and no such range is 0.05 eV wide. Within that stretch it comes nearest at 0.96 eV, where ε is −3.8 + 26i across c and 3.4 + 26i along c."]}, "run_times": {"this_property": ["r²SCAN single point with independent-particle optics (8 atoms, 810 k-points, 405-point k-mesh for the optics, 130 bands, k·p interpolation between the k-points, spin-polarised): 2.1 min on 4 vCPUs (AMD EPYC)."]}}